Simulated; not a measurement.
{"formula": "Zn3As2O6", "space_group": "P2_1/c", "property": "elastic stiffness", "method": {"name": "r²SCAN, from the stresses under strains of about 1% with the atoms relaxed, at 0 K", "program": "dft", "known_error": "In our tests of r²SCAN on semiconductors and insulators without moments, the bulk modulus was typically 6% from the measured one (167 crystals), and the shear modulus 4%, mostly too high (57)."}, "notes": ["The constants are the independent ones, in Voigt's notation, with x along a and y in the plane of a and b.", "The first three moduli are a polycrystal's, as Hill's means of Reuss's and Voigt's bounds, and they give the sound speeds and the Debye temperature. The hydrostatic bulk modulus is a single crystal's, in the limit of zero pressure. The minimum conductivity is Cahill's estimate of what vibrations alone would carry in the same solid fully disordered, at high temperature, and isn't the crystal's.", "An elastically stable crystal can still have unstable vibrations.", "The remaining notes are on the crystal's structure and ground state.", "The gap in r²SCAN is typically 20 to 30% too narrow, by our tests."], "values": {"bulk_modulus_GPa": 32.8, "shear_modulus_GPa": 17.5, "young_modulus_GPa": 44.6, "poisson_ratio": 0.27, "elastically_stable": true, "elastic_constants_GPa": {"C11": 43.2, "C12": 17.7, "C13": 20.7, "C22": 84.5, "C23": 22.5, "C33": 57.9, "C44": 11.4, "C55": 18.2, "C66": 23.0, "C15": 4.6, "C25": 6.0, "C35": -3.7, "C46": 2.8}, "density_g_per_cm3": 4.33, "hydrostatic_bulk_modulus_GPa": 31.4, "bulk_modulus_bounds_GPa": [31.4, 34.2], "shear_modulus_bounds_GPa": [16.2, 18.8], "universal_anisotropy_index": 0.91, "bulk_over_shear_modulus": 1.87, "young_moduli_along_x_y_z_GPa": [33.1, 71.1, 42.9], "linear_compressibilities_along_x_y_z_per_TPa": [17.0, 6.36, 8.42], "longitudinal_sound_speed_km_per_s": 3.6, "transverse_sound_speed_km_per_s": 2.01, "mean_sound_speed_km_per_s": 2.24, "debye_temperature_K": 268, "minimum_lattice_thermal_conductivity_W_per_m_K": 0.68}, "measured": ["Measured on Zn3(AsO3)2 (reinerite, Pbam): density 4.27 g/cm³ (specific gravity).", "Measured on Zn3(AsO3)2 (reinerite, Pbam): density 4.28 g/cm³ (calculated from X-ray cell)."], "structure": {"cell": {"a": 8.292, "b": 5.185, "c": 15.912, "beta": 97.62}, "sites": [["Zn", "4e", 0.0116, 0.0388, 0.3107], ["Zn", "4e", 0.1098, 0.1182, 0.0683], ["Zn", "4e", 0.3694, 0.1368, 0.241], ["As", "4e", 0.2407, 0.5301, 0.37], ["As", "4e", 0.3314, 0.6236, 0.1077], ["O", "4e", 0.0852, 0.6797, 0.2983], ["O", "4e", 0.1136, 0.0179, 0.9494], ["O", "4e", 0.1377, 0.0263, 0.6064], ["O", "4e", 0.2213, 0.2163, 0.3241], ["O", "4e", 0.2751, 0.5687, 0.6449], ["O", "4e", 0.4254, 0.4921, 0.2054]], "relaxed_in": "r²SCAN", "starting_structure": "a measured one from the Crystallography Open Database"}, "ground_state": {"method": "r²SCAN", "program": "dft", "energy_above_hull_meV_per_atom": 0, "magnetic_order": "none"}, "run_times": {"this_property": ["r²SCAN relaxation in a fixed cell for the elastic constants, 5 runs (44 atoms, 36 k-points): from 64 s (4 steps) to 10 min (6 steps) on 4 vCPUs, summing to 21 min.", "r²SCAN relaxation in a fixed cell for the elastic constants, 4 runs (44 atoms, 36 k-points, 6 steps): 29 to 74 s each on 16 vCPUs, summing to 3.4 min.", "Together these used 2.3 vCPU-hours."]}}